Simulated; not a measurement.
{"formula": "SnTeI6", "space_group": "C2/m", "property": "relaxed structure and formation energy", "method": {"name": "r²SCAN+rVV10", "program": "dft", "known_error": "On layered crystals in our tests, it missed measured formation enthalpies by 0.08 eV per atom and volumes by 1.9% on average. Its competing phases and elements may have used any of our builds. Put on one zero, their energies agreed within 0.13 meV per atom in nine of ten, but about one magnetic run in fifty ended in another state."}, "notes": ["The values with spin–orbit coupling rest on a further run, with no atom moved. All the others leave it out.", "The hull is built from a list of measured and predicted phases of these elements, in the same method. Most of those were relaxed by a learned potential and then loosely by DFT, which in a few left the potential's cell as it was.", "A label such as I1 counts that element's sites, in the structure's order.", "Our list of phases has no other structure of this formula, so none was compared."], "caution": "Some of these results are doubtful; see the notes after them.", "structure": {"cell": {"a": 7.378, "b": 12.506, "c": 7.424, "beta": 110.31}, "sites": [["Sn", "2a", 0, 0, 0], ["Te", "2d", 0, 0.5, 0.5], ["I", "4i", 0.2308, 0, 0.7632], ["I", "8j", 0.2372, 0.3282, 0.7458]], "relaxed_in": "r²SCAN+rVV10", "before_relaxation": {"source": "a calculated one from the Alexandria database", "space_group": "C2/m", "cell": {"a": 7.511, "b": 13.755, "c": 7.512, "beta": 108.03}, "sites": [["Sn", "2a", 0, 0, 0], ["Te", "2d", 0, 0.5, 0.5], ["I", "4i", 0.2447, 0, 0.7502], ["I", "8j", 0.2321, 0.3444, 0.7369]]}}, "values": {"formation_energy_eV_per_atom": -0.25, "energy_above_hull_meV_per_atom": 45, "cohesive_energy_eV_per_atom": 2.09, "band_gap_eV": 0.0, "states_at_fermi_level_per_eV_per_atom": 0.04, "unenhanced_sommerfeld_coefficient_mJ_per_K2_per_mol_of_atoms": 0.1, "density_g_per_cm3": 5.21, "volume_Å3_per_atom": 40.15, "magnetic_order": "none", "formation_energy_with_spin_orbit_eV_per_atom": -0.245, "band_gap_with_spin_orbit_eV": 0.0, "states_at_fermi_level_with_spin_orbit_per_eV_per_atom": 0.04, "dimensions_of_bonding": 2, "is_polar": false, "nearest_neighbours_Å": {"Sn–I": 2.84, "Te–I": 2.96}, "neighbours": {"Sn": "6 I (2 at 2.84 and 4 at 3.07 Å) [SnI₆ octahedron]", "Te": "6 I (4 at 2.96 and 2 at 3.23 Å) [TeI₆ octahedron]", "I1": "1 Sn at 2.84 Å and 1 Te at 3.23 Å (Sn–I–Te 179°)", "I2": "1 Te at 2.96 Å and 1 Sn at 3.07 Å (Te–I–Sn 89°)"}, "lowest_mixture_of_other_formulas": [{"formula": "SnI4", "space_group": "Pa-3", "share_of_atoms": 0.625, "formation_energy_eV_per_atom": -0.404, "structure_is_from": "the Materials Project"}, {"formula": "TeI4", "space_group": "Pnma", "share_of_atoms": 0.208, "formation_energy_eV_per_atom": -0.13, "structure_is_from": "the Materials Project"}, {"formula": "TeI", "space_group": "C2/m", "share_of_atoms": 0.167, "formation_energy_eV_per_atom": -0.09, "structure_is_from": "the Materials Project"}], "energy_above_that_mixture_meV_per_atom": 45}, "notes_on_the_results": {"notes": ["DFT reaches this structure both by itself and after a learned potential has taken the relaxation's first steps. No distortion of lower symmetry was looked for, except any that an order of spins or orbitals brings, so the crystal may be unstable against one.", "The states at the Fermi level are averaged over about 0.1 eV. Its bands overlap so little that this average may be what gives it most of them, so they and the Sommerfeld coefficient are only rough.", "Through its 6 I, Sn shares edges with 2 Te, and corners with 2 Te. Through its 6 I, Te shares edges with 2 Sn, and corners with 2 Sn.", "The strongest bonds, judged by their lengths, form layers, and the shortest contact between those is I–I at 4.11 Å.", "The formation energy is relative to grey Sn, trigonal Te and solid I₂.", "No moments survive from a start with parallel spins.", "Any gap is under 0.05 eV, as the valence and conduction bands touch or nearly do. They are at most 0.02 eV apart.", "With spin–orbit coupling any gap is at most 0.03 eV.", "Its bands, in r²SCAN+rVV10, touch or overlap only slightly, and that functional can close a real gap."]}, "run_times": {"relaxation_and_ground_state": ["The learned potential PET-MAD, first guess at the structure, which DFT may not use (8 atoms): 23 s on 4 vCPUs (Intel Xeon).", "r²SCAN+rVV10 single point, 4 runs (8 atoms): from 16 s (63 k-points, light settings) to 30 s (3×3×3 k-mesh, spin-polarised) on 4 vCPUs (Intel Xeon), summing to 94 s.", "r²SCAN+rVV10 relaxation, 4 runs (8 atoms): from 12 s (36 k-points, 6 steps) to 69 s (256 k-points, 7 steps) on 16 vCPUs (Intel Xeon), summing to 2.0 min.", "r²SCAN+rVV10 single point with band energies, 3 runs (8 atoms, 160 k-points): from 8 s (bands at 242 k-points) to 18 s (bands at 68 k-points) on 16 vCPUs, summing to 42 s.", "r²SCAN+rVV10 single point with density of states (8 atoms, 63 k-points, 504-point k-mesh for the density of states): 32 s on 16 vCPUs (Intel Xeon).", "r²SCAN+rVV10+SOC single point with density of states (8 atoms, 63 k-points, 504-point k-mesh for the density of states): 5.5 min on 16 vCPUs (Intel Xeon).", "r²SCAN+rVV10+SOC single point with band energies (8 atoms, 63 k-points, bands at 10 k-points): 23 s on 16 vCPUs (Intel Xeon).", "Together these used 2.6 vCPU-hours."]}}